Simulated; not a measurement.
{"formula": "FeCo5Zn2B2", "space_group": "P4/mbm", "property": "orbital make-up of the electronic states", "method": {"name": "r²SCAN, with Löwdin's projections of the states", "program": "our DFT code", "known_error": "In our tests on 61 crystals, our DFT code and VASP agreed within 0.05 eV on a centre and 1 point on a share nine times in ten, but another choice of orbitals often changes a share by 10 to 60% of itself, and typically moves a centre by 0.1 eV, or by 0.3 for an early metal's d and 0.7 for a metal's p."}, "notes": ["Our DFT code projects the states on free atoms' orbitals, made orthogonal by Löwdin's method, and our own script averages over energy, so counts and shares are approximate.", "A shell's centre is the mean energy of the middle 80% of its filled states, over all its element's atoms, and its marks are the means around their 10% and 90% points. Its count includes its share of the bonds, so a formally empty shell has one too.", "In our tests against measurement (in arXiv:1505.05245 and arXiv:2007.11150), r²SCAN put the d states of Zn and Cd 1.6 to 3.2 eV too high.", "Energies are from the Fermi level, and states are counted down to −12 eV, or −17 for Zn 3d and B 2p. A shell may have gaps between its marks, so its centre is a mean and needn't be a level. Weight in a distant band can pull a mark far out, and the centre too.", "Densities of states are of both spins, and are converged to about 5%, except beside narrow peaks and in dips. Those at the Fermi level are averaged over about 0.1 eV, so beside a steep edge they take in its tail.", "The rest of the states lies in shells that aren't named, such as most elements' outer s, or in no orbital, as between the atoms. Most metals' empty p shells aren't projected on, so their neighbours' counts and shares take in part of that weight.", "The remaining notes are on the crystal's structure and ground state.", "r²SCAN puts the magnetic metals Cr, Fe and Co too low in energy beside many of their compounds, so one that has been made can seem unstable, most of all where that element is among its competing phases.", "r²SCAN can give a metal moments that are too large, or that the real one lacks, and can choose the wrong order."], "caution": "The crystal's structure or ground state is in some doubt; see the notes after the results.", "structure": {"cell": {"a": 8.595, "c": 2.76}, "sites": [["Fe", "2a", 0, 0, 0], ["Co", "2c", 0, 0.5, 0.5], ["Co", "8j", 0.0692, 0.216, 0.5], ["Zn", "4g", 0.1771, 0.6771, 0], ["B", "4g", 0.3773, 0.8773, 0]], "relaxed_in": "r²SCAN", "starting_structure": "a calculated one from the Alexandria database"}, "values": {"filled_shells": {"Fe 3d": {"electrons_per_atom": 6.6, "centre_eV": -3.23, "lower_mark_eV": -4.9, "upper_mark_eV": -1.4}, "Co 3d": {"electrons_per_atom": 7.9, "centre_eV": -2.12, "lower_mark_eV": -4.7, "upper_mark_eV": -0.6}, "Zn 3d": {"electrons_per_atom": 10.0, "centre_eV": -7.3, "lower_mark_eV": -7.7, "upper_mark_eV": -6.5}, "B 2p": {"electrons_per_atom": 2.9, "centre_eV": -4.69, "lower_mark_eV": -7.9, "upper_mark_eV": -1.5}}, "states_at_the_fermi_level_per_eV_per_atom": 0.45, "mean_states_per_eV_per_atom_in_ranges_from_the_fermi_level": {"−1.5 to 0 eV": 1.12, "−0.3 to 0 eV": 0.66, "0 to 0.3 eV": 0.4, "0 to 1.5 eV": 0.49}, "shares_at_the_fermi_level_percent": {"Co 3d": 73, "B 2p": 8, "Fe 3d": 4, "Zn 3d": 1, "the rest": 14}, "states_at_the_fermi_level_per_eV_per_atom_of_its_element": {"Fe 3d": 0.17, "Co 3d": 0.65, "Zn 3d": 0.019, "B 2p": 0.19}}, "ground_state": {"method": "r²SCAN", "program": "our DFT code", "energy_above_hull_meV_per_atom": 141, "magnetic_order": "antiferromagnetic"}, "notes_on_the_results": {"notes": ["Within 1.5 eV of the Fermi level the density of states, per eV and atom and averaged over about 0.1 eV, is highest (1.66) at −1.40 eV. Within 1.5 eV of the Fermi level it is lowest (0.39) at +0.55 eV.", "The remaining notes are on the crystal's structure and ground state.", "In its magnetic order, a distortion strains the crystal by up to 0.8% and shifts atoms by up to 0.10 Å, which is averaged out in the structure that is given."]}, "run_times": {"this_property": ["Our DFT code, r²SCAN single point with density of states (20 atoms, 208 k-points, 1,536-point k-mesh for the density of states, spin-polarised): 6.0 min on 16 vCPUs (Intel Xeon)."]}}